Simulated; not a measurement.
{"formula": "RbLaSi(CN2)4", "space_group": "I-4", "property": "band gap under pressure", "method": {"name": "r²SCAN, from cells of slightly less and more volume with the shape and atoms relaxed, at 0 K", "program": "dft", "known_error": "In our tests of r²SCAN on nine mostly stiff crystals without moments, the gap's dE/d ln V was on average 1.0 eV from the measured one and its dE/dP 7 meV per GPa, though a soft crystal's error per GPa can be many times that."}, "notes": ["The remaining notes are on the crystal's structure and ground state.", "The gap in r²SCAN is typically 20 to 30% too narrow, by our tests."], "caution": "Some of these results are doubtful; see the notes after them.", "structure": {"cell": {"a": 8.516, "c": 6.865}, "sites": [["Rb", "2a", 0, 0, 0], ["La", "2c", 0, 0.5, 0.25], ["Si", "2d", 0, 0.5, 0.75], ["C", "8g", 0.1896, 0.2759, 0.632], ["N", "8g", 0.0956, 0.6222, 0.9089], ["N", "8g", 0.1566, 0.7446, 0.3338]], "relaxed_in": "r²SCAN", "starting_structure": "a calculated one from the Materials Project"}, "values": {"gap_slope_with_pressure_meV_per_GPa": null, "gap_slope_with_log_volume_eV": null, "least_direct_gap_slope_with_log_volume_eV": -6.58, "hydrostatic_bulk_modulus_GPa": 19.9}, "ground_state": {"method": "r²SCAN", "program": "dft", "energy_above_hull_meV_per_atom": 23, "band_gap_eV": 4.66, "magnetic_order": "none"}, "notes_on_the_results": {"notes": ["With 2% less and more volume (steps of 0.02 in ln V), and the shape and atoms relaxed, the pressure changes by +0.43 and −0.36 GPa, which is a bulk modulus of 19.9 GPa. Each 1% of volume changes a by 0.37% and c by 0.26%.", "The r²SCAN gap changes by +73 meV when squeezed and by −135 meV when stretched. Those make no single slope, as the bottom of the conduction bands moves to another k-point when stretched. The squeezed side alone gives a dE/d ln V of −3.67 eV and the stretched side −6.77, and neither counts as a result.", "The least direct gap changes by +129 meV when squeezed and by −134 meV when stretched, so its dE/d ln V is −6.58 eV and its dE/dP is 330.8 meV per GPa.", "In this method a strain lowers the structure's energy, so it is mechanically unstable, and these results are for it with its symmetry kept."]}, "run_times": {"this_property": ["r²SCAN relaxation in a fixed cell, 5 runs (15 atoms, 192 k-points): from 15 s (3 steps) to 20 s (6 steps) on 16 vCPUs (AMD EPYC), summing to 90 s.", "r²SCAN single point with band energies, 3 runs (15 atoms, bands at 28 k-points): from 14 s to 15 s (both of those: 45 k-points) on 4 vCPUs (AMD EPYC), summing to 43 s.", "Together these used 27 vCPU-minutes."]}}